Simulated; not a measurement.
{"formula": "Mg6Se5S", "space_group": "C2/m", "property": "point defect", "of": {"defect": "S vacancy"}, "method": {"name": "HSE06 supercell at one k-point, with the atoms held where r²SCAN left them after a search in PBEsol, and corrected for its size", "program": "VASP 6.6.1, with our DFT code for the band gap and the permittivities, and pydefect 0.10.1 for the correction", "known_error": "Seven anion vacancies' levels were 0.5 eV from measured ones on average."}, "notes": ["Charges from +2 to 0 were calculated, in a supercell of 48 atoms whose images lie 10.2 Å apart. There, at one mean-value k-point, away from Γ, VASP relaxed seven defect structures with PBEsol, and then, with r²SCAN, the best at each charge that the defect held. A relaxation stops, often at its first step in the second functional, once it is predicted to gain under 4 meV more in the first or 8 meV in the second, and that gain is counted. One that runs out of steps may have up to 50 meV left. The size correction (after Kumagai and Oba) uses a static permittivity of 17.1 to 17.2 by axis.", "The remaining notes are on the crystal's structure and ground state.", "The gap in r²SCAN is typically 20 to 30% too narrow, by our tests."], "caution": "Some of these results are doubtful; see the notes after them.", "values": {"host_band_gap_eV": 2.78, "stable_charges": [2, 1, 0], "further_charges_may_be_stable": true, "transition_levels": [{"charges": "+2/+1", "above_valence_band_eV": 2.06, "below_conduction_band_eV": 0.72}, {"charges": "+1/0", "above_valence_band_eV": 2.17, "below_conduction_band_eV": 0.6}]}, "structure": {"cell": {"a": 6.65, "b": 11.519, "c": 6.648, "beta": 109.47}, "sites": [["Mg", "4i", 0.2573, 0, 0.7463], ["Mg", "8j", 0.2447, 0.3375, 0.7469], ["Se", "2a", 0, 0, 0], ["Se", "4g", 0, 0.3331, 0], ["Se", "4h", 0, 0.1669, 0.5], ["S", "2d", 0, 0.5, 0.5]], "relaxed_in": "r²SCAN", "starting_structure": "a calculated one from the Alexandria database"}, "ground_state": {"method": "r²SCAN", "program": "our DFT code", "energy_above_hull_meV_per_atom": 16, "magnetic_order": "none"}, "notes_on_the_results": {"notes": ["VASP then ran HSE06 on three of the defect's structures and on the perfect cell, with the atoms held. Those are the states that were stable in r²SCAN or might become so, and the hybrid hasn't tested any other charge. The valence-band top is the perfect cell's highest level, moved by r²SCAN's step from its k-point to the true top, and the gap of 2.8 eV is HSE06's by our DFT code.", "As the Fermi level rises through the gap, the defect's charge goes from +2 to +1, then 0. (+2/+1) lies 2.06 eV above the valence-band top and 0.72 eV below the conduction-band bottom. (+1/0) lies 2.17 eV above the valence-band top and 0.60 eV below the conduction-band bottom. No negative state was found to be stable in the gap.", "Counting from the valence-band top, the study from r²SCAN's energies, in the same gap, has (+2/+1) at 2.10 eV; (+1/0) at 2.28 eV.", "At a charge of +2, its 6 nearest Mg (at first 2.66 Å away) move about 0.35 Å outwards. At a charge of +1, with one unpaired electron and 46% of the atoms' spin on two Se and six Mg, its 6 nearest Mg (at first 2.66 Å away) move about 0.15 Å outwards. At a charge of 0, its 6 nearest Mg (at first 2.66 Å away) move about 0.05 Å inwards.", "No run was made at a negative charge, since the search stops where PBEsol shows no level of the defect's own for more electrons, so such a state isn't ruled out.", "The charge +1 is stable by only 0.05 eV, which is within this method's error, so it may not be stable at all. HSE06 often makes so wide a gap too narrow, by a few tenths of an eV or, in the widest, by over 2 eV, so levels may lie further from one edge or both than is given, and one just inside the true gap may be missed."]}, "run_times": {"this_property": ["Our DFT code, r²SCAN single point (12 atoms, 36 k-points): 6 s on 4 vCPUs (AMD EPYC).", "Our DFT code, HSE06 single point with band energies (12 atoms, 36 k-points, bands at 2 k-points): 66 s on 16 vCPUs (AMD EPYC).", "Our DFT code, r²SCAN single point with band energies (12 atoms, 100 k-points, bands at 4 k-points): 13 s on 4 vCPUs (AMD EPYC).", "Our DFT code, r²SCAN DFPT Γ-point phonons, permittivity and Born charges with their ground state (12 atoms, 4×4×4 k-mesh, further k-points of its own for the field's response): 51 s on 16 vCPUs (AMD EPYC).", "pydefect, finite-size charge corrections, 8 runs: 2 to 3 s each on 4 vCPUs, summing to 18 s.", "Its runs, timed or not, include those on the perfect crystal, and the semilocal search for the defect's structures."]}}